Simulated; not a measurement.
{"material": "amorphous Si₆₃Ca₃₇ oxynitride with 52% N", "nominal_atomic_percent": {"Ca": 16.13, "N": 29.33, "O": 27.07, "Si": 27.47}, "how_its_cells_were_made": "The learned potential PET-MAD-S 1.6 cooled 6 melts of about 102 atoms (starting temperature 3600 to 4300 K) at 79 to 95 K/ps, with its pressure corrected to DFT's, to 45% of their starting temperature, and then to 300 K in a few ps. VASP, in r²SCAN+rVV10 without spin, then relaxed each glass's atoms and volume at 0 K. Springs kept the hot anions from pairing. So fast a quench leaves more disorder than a real glass has, and the composition may really crystallise or unmix.", "cell": "Number 1 of 6. One cell's values scatter about the glass's.", "atoms_in_the_cell": {"Ca": 16, "N": 30, "O": 27, "Si": 28}, "structure": {"method": "A learned potential's quench, last relaxed in r²SCAN+rVV10 by our DFT code.", "cubic_cell_side_angstrom": 10.889, "positions_angstrom": {"Ca": [[1.49, 8.89, 9.74], [9.64, 3.76, 8.23], [6.26, 8.73, 10.63], [9.95, 7.66, 1.68], [9.8, 2.6, 4.1], [8.99, 7.29, 8.36], [2.32, 6.63, 3.48], [7.32, 1.11, 10.26], [10.59, 0.81, 1.29], [4.65, 8.97, 6.94], [1.85, 0.9, 7.21], [6.31, 7.67, 3.63], [6.2, 10.72, 4.65], [5.23, 3.41, 3.72], [1.32, 5.8, 7.46], [7.47, 4.85, 5.79]], "N": [[5.79, 2.11, 1.83], [8.09, 9.24, 9.19], [4.14, 0.36, 0.02], [2.3, 6.61, 9.88], [5.47, 2.72, 9.98], [7.6, 3.34, 0.62], [8.3, 6.52, 4.18], [6.14, 1.83, 5.83], [9.43, 8.71, 5.91], [2.28, 4.18, 0.51], [7.98, 5.36, 9.54], [3.31, 4.21, 8.88], [0.54, 3.03, 2.25], [5.18, 6.21, 9.95], [5.68, 4.36, 7.78], [7.87, 9.54, 3.6], [8.09, 0.83, 7.87], [9.07, 9.67, 1.14], [4.76, 5.33, 5.18], [0.84, 6.11, 1.61], [6.5, 10.47, 1.22], [8.48, 1.22, 2.46], [5.74, 10.33, 8.88], [3.41, 2.9, 5.83], [6.48, 6.64, 7.36], [7.6, 3.81, 3.39], [2.26, 9.24, 3.51], [3.05, 4.12, 3.3], [3.82, 0.13, 5.59], [9.7, 0.44, 10.04]], "O": [[9.99, 4.44, 0.35], [3.78, 6.52, 7.58], [10.67, 1.88, 7.74], [4.42, 10.88, 2.92], [4.26, 1.65, 8.0], [3.48, 6.51, 1.35], [1.17, 9.49, 5.91], [2.08, 1.95, 9.93], [6.8, 9.67, 6.56], [3.03, 10.3, 8.58], [0.72, 4.16, 8.98], [5.33, 4.67, 1.3], [1.98, 5.37, 5.43], [2.8, 1.8, 1.66], [10.51, 10.27, 3.98], [4.7, 8.83, 4.57], [9.98, 4.87, 3.08], [10.69, 10.31, 7.82], [9.78, 6.01, 6.36], [0.4, 7.81, 7.78], [8.61, 3.02, 6.26], [0.09, 7.63, 4.19], [10.29, 8.33, 10.27], [1.48, 10.65, 0.42], [8.64, 0.61, 5.31], [5.91, 7.31, 1.47], [8.21, 5.86, 1.48]], "Si": [[3.62, 10.02, 4.14], [7.75, 1.63, 6.36], [9.8, 0.7, 8.39], [4.33, 0.2, 9.18], [2.13, 5.91, 0.54], [8.4, 5.27, 3.04], [4.45, 1.63, 6.12], [5.84, 3.3, 0.56], [7.2, 10.15, 8.04], [2.22, 3.29, 2.09], [7.95, 10.44, 2.11], [5.01, 6.19, 0.81], [9.01, 9.98, 4.73], [4.68, 3.24, 8.63], [5.13, 0.49, 1.51], [2.55, 0.93, 0.3], [0.84, 9.2, 4.31], [3.17, 4.36, 5.01], [0.03, 4.58, 1.74], [3.64, 5.92, 9.16], [8.4, 4.78, 0.2], [10.84, 9.02, 6.88], [9.31, 9.66, 10.35], [6.46, 5.62, 8.79], [1.98, 3.6, 9.82], [5.09, 5.74, 6.78], [9.59, 7.1, 5.14], [7.52, 2.54, 2.19]]}}, "density": {"method": "The volume that VASP's r²SCAN+rVV10 gave after the learned potential's quench.", "known_error": "It was 4% from the measured density (root mean square) in 45 oxide glasses and dense films.", "g_per_cm3": 2.93}, "thermal_conductivity": {"method": "Calculated by the harmonic theory of Allen and Feldman, in r²SCAN+rVV10 without spin, by our plane-wave PAW DFT code. That relaxed the cell's atoms again at its volume, to 0.003 eV/Å, and found its force constants by perturbation theory, at 500 eV and Γ. They were interpolated to 4×4×4 wavevectors, with the long-ranged forces of the Born charges. A mode's diffusivity sums its couplings to the others by the heat flux, and we gave that sum's delta function a Gaussian's standard deviation of 1.4 meV, which is four spacings of the lower half of the modes. The modes have Bose–Einstein statistics, and the structure is frozen at every temperature. Anharmonicity, the long free paths of sound waves, any electrons' heat and a film's interfaces are left out.", "known_error": "It usually reads low, and it failed its check on films. For about 55 bulk oxide glasses at room temperature, it gave a median 0.8 of the measured value, and 0.65 to 1.1 for eight in ten. About a quarter of those were measured as diffusivities, which we multiplied by our own heat capacities. For 19 oxide and nitride films the median was 0.8 too, but that range was 0.5 to 1.6, and it predicted the changes between one laboratory's films no better than assuming none. In–Zn and In–Ga–Zn oxides read 0.45 to 0.75, and no oxide of Hf or Zr could be checked. Other temperatures are nearly unchecked, and the cold values can be much lower still, as Si₃N₄'s was at 100 K.", "at_300_k_w_per_m_k": 0.863, "along_x_y_and_z_at_300_k_w_per_m_k": [0.956, 0.703, 0.93], "by_temperature_w_per_m_k": {"100 K": 0.416, "150 K": 0.591, "200 K": 0.712, "250 K": 0.798, "300 K": 0.863, "400 K": 0.949, "500 K": 1.0, "600 K": 1.04}}, "dielectric_response": {"method": "Perturbation theory in r²SCAN+rVV10 by our DFT code, on a shifted 2×2×2 mesh, with the ions' part from the harmonic modes at Γ. One soft mode can dominate that part in a cell.", "known_error": "These weren't themselves checked against measurements. In 356 oxide cells both constants were a median 2% above those of a method in VASP, whose static constant erred by about 25% against measured oxides. That one was 1.6 to 1.8 times too high for five of nine films with much La or Zr, and only 0.4 to 0.6 of the four highest measured constants, those of Nb₂O₅, SrTa₂O₆, LaLuO₃ and a bismuth borate.", "electronic_dielectric_constant": 3.44, "static_dielectric_constant": 11.5, "mean_born_charges_e": {"Ca": 2.39, "N": -2.33, "O": -1.99, "Si": 3.04}}, "run_times": ["r²SCAN+rVV10 relaxation, perturbation theory with a field and Allen–Feldman sums in our DFT code (101 atoms): 411 s on 16 vCPUs (AMD EPYC)."]}